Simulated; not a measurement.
{"formula": "Zn2As2O7", "space_group": "C2/c", "property": "refractive index and optical absorption", "method": {"name": "r²SCAN by independent particles, moved to HSE06's gap, without excitons, local fields, phonons or spin–orbit coupling", "program": "dft", "known_error": "In our tests on 54 crystals with direct gaps over 1.2 eV, it missed the refractive index measured below the gap by 3% on average, while Abbe numbers were about a quarter too high, and absorption near the edge was often only half the measured."}, "notes": ["The remaining notes are on the crystal's structure and ground state.", "A crystal with this formula and space group has been made, but this one began from another, predicted structure, and needn't have the same arrangement of atoms.", "The gap in r²SCAN is typically 20 to 30% too narrow, by our tests."], "structure": {"cell": {"a": 7.063, "b": 8.388, "c": 9.681, "beta": 108.44}, "sites": [["Zn", "8f", 0.0351, 0.1848, 0.4834], ["As", "8f", 0.2084, 0.4969, 0.7042], ["O", "4e", 0, 0.565, 0.25], ["O", "8f", 0.1059, 0.0125, 0.6365], ["O", "8f", 0.172, 0.3409, 0.1022], ["O", "8f", 0.2472, 0.3353, 0.6136]], "relaxed_in": "r²SCAN", "starting_structure": "a calculated one from the Alexandria database"}, "values": {"refractive_index_at_long_wavelengths": 1.78, "electronic_permittivity": 3.17, "refractive_index_at_589_nm": 1.81, "refractive_index_at_589_nm_by_polarisation": {"at 28° from a": 1.78, "at 47° from c": 1.81, "along b": 1.82}, "birefringence_at_long_wavelengths": 0.042, "birefringence_at_589_nm": 0.043, "abbe_number": 44, "onset_of_direct_absorption_at_1_per_μm_eV": 4.87, "onset_above_band_gap_eV": 0.71, "onset_of_direct_absorption_at_10_per_μm_eV": 5.7, "direct_absorption_at_589_nm_per_μm": 0, "efficiency_of_an_ideal_solar_cell_0.5_μm_thick_by_direct_absorption_percent": 0.0}, "ground_state": {"method": "r²SCAN", "program": "dft", "energy_above_hull_meV_per_atom": 1, "magnetic_order": "none"}, "notes_on_the_results": {"notes": ["Every transition is moved up by 1.38 eV, which makes the least direct gap 4.17 eV, as in HSE06. That is also its band gap.", "The transition across r²SCAN's least direct gap, at Γ, is forbidden or nearly so: its Kane energy 2|p|²/m is under 0.01 eV. The first transition at that point whose mean Kane energy is 1 eV or more lies 0.69 eV higher.", "Direct absorption that is under 1 per μm, but can still matter in a thick piece, begins at the least direct gap of 4.17 eV.", "Some polarisation reaches 1 per μm at 4.84 eV, and at 5.05 eV all of them do, a spread of 0.21 eV. The first polarisation lies nearly perpendicular to the ab plane and the last at 30° from a, 66° apart.", "Up to 11 eV, the mean ε₂, smoothed by 0.1 eV, has a peak of 2.6 at 7.8 eV.", "The onsets share the error of HSE06's gap. In our tests on crystals other than halides to which it gave 4 to 6 eV, HSE06 missed 14 measured band gaps by 0.4 eV on average, nearly always too narrow, and 28 edges of absorption by as much, either way."]}, "run_times": {"this_property": ["HSE06 single point with band energies (22 atoms, 45 k-points, bands at 4 k-points): 29 s on 16 vCPUs (AMD EPYC).", "r²SCAN single point with independent-particle optics (22 atoms, 75 k-points, 157 bands, k·p interpolation between the k-points): 76 s on 4 vCPUs (AMD EPYC).", "r²SCAN single point with independent-particle optics (22 atoms, 75 k-points, 1 k-point for the optics, 34 empty bands): 25 s on 4 vCPUs (AMD EPYC).", "Together these used 14 vCPU-minutes."]}}